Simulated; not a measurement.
{"formula": "TiPd5Sb", "space_group": "P4/mmm", "property": "orbital make-up of the electronic states", "method": {"name": "r²SCAN, with Löwdin's projections of the states", "program": "our DFT code", "known_error": "In our tests on 61 crystals, our DFT code and VASP agreed within 0.05 eV on a centre and 1 point on a share nine times in ten, but another choice of orbitals often changes a share by 10 to 60% of itself, and typically moves a centre by 0.1 eV, or by 0.3 for an early metal's d and 0.7 for a metal's p."}, "notes": ["Our DFT code projects the states on free atoms' orbitals, made orthogonal by Löwdin's method, and our own script averages over energy, so counts and shares are approximate.", "A shell's centre is the mean energy of the middle 80% of its filled states, over all its element's atoms, and its marks are the means around their 10% and 90% points. Its count includes its share of the bonds, so a formally empty shell has one too.", "Energies are from the Fermi level, and states are counted down to −12 eV, or −17 for Ti 3d, Sb 5s and Sb 5p. A shell may have gaps between its marks, so its centre is a mean and needn't be a level. Weight in a distant band can pull a mark far out, and the centre too.", "Densities of states are of both spins, and are converged to about 5%, except beside narrow peaks and in dips. Those at the Fermi level are averaged over about 0.1 eV, so beside a steep edge they take in its tail.", "The rest of the states lies in shells that aren't named, such as most elements' outer s, or in no orbital, as between the atoms. Most metals' empty p shells aren't projected on, so their neighbours' counts and shares take in part of that weight.", "These states are calculated without spin–orbit coupling, which would split Sb 5p."], "structure": {"cell": {"a": 3.953, "c": 7.493}, "sites": [["Ti", "1a", 0, 0, 0], ["Pd", "1c", 0.5, 0.5, 0], ["Pd", "4i", 0, 0.5, 0.2538], ["Sb", "1d", 0.5, 0.5, 0.5]], "relaxed_in": "r²SCAN", "starting_structure": "a calculated one from the Alexandria database"}, "values": {"filled_shells": {"Ti 3d": {"electrons_per_atom": 2.6, "centre_eV": -3.03, "lower_mark_eV": -5.3, "upper_mark_eV": -0.6}, "Pd 4d": {"electrons_per_atom": 9.3, "centre_eV": -3.66, "lower_mark_eV": -5.5, "upper_mark_eV": -1.9}, "Sb 5s": {"electrons_per_atom": 1.6, "centre_eV": -10.27, "lower_mark_eV": -11.5, "upper_mark_eV": -2.9}, "Sb 5p": {"electrons_per_atom": 3.4, "centre_eV": -4.23, "lower_mark_eV": -6.3, "upper_mark_eV": -1.0}}, "states_at_the_fermi_level_per_eV_per_atom": 0.35, "mean_states_per_eV_per_atom_in_ranges_from_the_fermi_level": {"−1.5 to 0 eV": 0.37, "−0.3 to 0 eV": 0.38, "0 to 0.3 eV": 0.73, "0 to 1.5 eV": 1.01}, "shares_at_the_fermi_level_percent": {"Pd 4d": 38, "Ti 3d": 29, "Sb 5p": 15, "Sb 5s": 4, "the rest": 14}, "states_at_the_fermi_level_per_eV_per_atom_of_its_element": {"Ti 3d": 0.72, "Pd 4d": 0.19, "Sb 5s": 0.11, "Sb 5p": 0.36}}, "ground_state": {"method": "r²SCAN", "program": "our DFT code", "energy_above_hull_meV_per_atom": 31, "magnetic_order": "none"}, "notes_on_the_results": {"notes": ["Within 1.5 eV of the Fermi level the density of states, per eV and atom and averaged over about 0.1 eV, is highest (1.55) at +0.50 eV. It stays above half of that from +0.18 to +1.13 eV. Within 1.5 eV of the Fermi level it is lowest (0.17) at −0.45 eV."]}, "run_times": {"this_property": ["Our DFT code, r²SCAN single point with density of states (7 atoms, 405 k-points, 2,601-point k-mesh for the density of states): 34 s on 4 vCPUs (AMD EPYC)."]}}